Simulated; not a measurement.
{"film": "amorphous InGaZnO₄ of low density (5.53 g/cm³)", "defect": "one H in an oxygen vacancy", "method": "Plane-wave PAW DFT in VASP 6.6.1, with the potentials In_d, Ga_d_GW, Zn, O and H, at 450 eV, in a periodic amorphous cell of about 72 metal atoms, made self-consistent at the one k-point (¼, ¼, ¼). Each run begins with a rough one in PBEsol, which in a charged cell gives a BRMIX warning, as it starts from neutral atoms. Every run is a single point at a structure that r²SCAN relaxed in our DFT code, in a cell that a learned potential had quenched. A defect's structure is a minimum from a search about one site. It needn't be the lowest there, nor its charge the stable one. The cell has one defect for about 100 O, and a uniform background cancels any charge. Its O are matched to the perfect film's by the least movement, which also names any vacant site, and a distance from the defect is from the nearest of that site and its H. r²SCAN and LAK are meta-GGAs, and HSE06 is a screened hybrid. A hyperfine coupling, as ESR or ENDOR sees it, is between the cell's one unpaired electron and a nucleus, with the atoms at rest, scalar relativity and no spin–orbit coupling. It has an isotropic (Fermi contact) part and a dipolar one, and its principal values include both. The core's polarisation is included for O, and left out for the metals. The nuclear g-factors are 5.586 for ¹H, −0.758 for ¹⁷O, 1.231 for ¹¹⁵In, 1.344 for ⁶⁹Ga and 0.350 for ⁶⁷Zn, from PySCF's table. An atom's spin is that within its own sphere, so the atoms' spins add up to less than one, and H's small sphere holds only about 37% of a neutral H atom's. The spread is the share of the atoms over which the spin lies, by the participation ratio of their spins' sizes. The pattern's standard deviation is that in field of all the ESR lines together, resolved splittings included, from the couplings of all the cell's In, Ga and H, taken as those isotopes, over all directions, at a g of 2 and in a much greater field. It isn't one line's width, and where one nucleus gives most of it, ESR may see separate lines. In, Ga and Zn count as bonded to O within 2.65, 2.35 and 2.5 Å, and to H within 2.45, 2.2 and 2.25, and H to O within 1.3.", "film's_making": "The film is modelled by 8 cubic, periodic and stoichiometric cells of 168 atoms, with no surface and no hydrogen of their own. A learned potential cooled each from a melt, at 10 K/ps from 1,900 to 700 K, in a swollen box that it then released, which left it less dense, with wider voids. r²SCAN relaxed the cells to zero pressure, though a cube keeps a shear stress of about 1 GPa, and aged them: it put a vacancy (neutral, and +2) or a proton at each O, or a hydride beside each metal atom, relaxed, undid that and relaxed again, and kept any form that was over 0.04 eV lower with no O–O or metal–metal bond. A wider search can still find lower ones. A sputtered or ALD film isn't made so, and its structure may differ.", "known_errors": "Such a form is almost never the stable one, and many sites have none. Of about 2,100, 99% lay over the mean of the two neighbouring charges in HSE06, and a neutral H atom by 1.7 to 3.2 eV. In eight small radicals in r²SCAN, each element's largest principal values were on average within 3% of those of PySCF with all electrons. In another, whose spin lies in a p orbital of O, r²SCAN's isotropic part there was 50% too large, and HSE06's 4%. At a Zn with spin in its d shell, the core's term that is left out can exceed the isotropic coupling. In six defects' cells in r²SCAN, four k-points moved the largest isotropic coupling by at most 3%, though in three the gap closed, so a larger cell, which wasn't tried, might not hold the electron so. LAK's and HSE06's values are at r²SCAN's structure, and would differ at their own. No second code has repeated a film.", "lab_check": "Against the largest principal values at ten nuclei, of interstitial Zn in ZnSe, H in CaF₂, muonium in MgO and the radicals ZnH, GaO and InO, HSE06's median miss was 5%, with eight within 30%, which passes our bars of 15% and three quarters. r²SCAN's was 5%, and LAK's 6%. But the only Ga and In among them, in GaO and InO, were 46 and 68% too small in HSE06, 30 and 44% in r²SCAN, and 10 and 12% in LAK. We found no measured coupling of a vacancy, or in a film.", "series": "Hyperfine couplings: single H atoms in oxygen vacancies in amorphous InGaZnO₄ of low density (5.53 g/cm³)", "cell": {"name": "cell 4, site 86", "atoms_with_no_defect": "In24 Ga24 Zn24 O96", "side_Å": 13.16, "film's_density_g/cm³": 5.53}, "charge": "0", "hydrogen_is": "H on metal", "metals_about_the_vacant_site_in_the_perfect_film": "InGaZn", "atoms_within_4_Å_of_the_defect_or_described_below,_by_their_numbers_in_this_cell,_xyz_in_Å": "the vacant site: 0.41 -0.16 0.03; H 167: 0.00 0.00 0.00; Ga 47: -0.42 -0.95 -1.21; Zn 50: -0.98 0.87 1.33; In 16: 1.69 1.39 1.08; O 106: 1.30 -1.62 -1.61; O 153: 0.51 0.20 2.60; O 122: 3.05 -0.05 0.37; O 89: -2.02 1.78 -0.10; O 126: -1.16 0.15 -2.49; Ga 31: 2.77 -0.41 -1.43; O 165: -2.02 -0.63 1.92; O 108: -1.64 -2.25 -0.73; Ga 37: -1.36 1.90 -1.86; O 94: 0.28 2.71 -1.76; Ga 32: -2.75 -1.85 0.72; O 149: -0.60 2.70 2.18; In 6: -0.46 -1.50 3.28; O 78: 3.09 1.18 -2.35; Ga 25: 1.56 -3.52 -1.49; Zn 54: -1.53 3.61 0.60; In 3: 4.44 3.99 1.01; In 20: 4.74 0.75 1.37; O 115: 2.45 3.61 0.26", "about_this_form": ["In r²SCAN this form's highest filled level lies over the conduction edge or within 0.3 eV of it, so in a larger cell the band may take its electrons."], "electrons": "one more than O²⁻, OH⁻, H⁻ and H₂ need", "energy_over_the_mean_of_the_two_neighbouring_charges'_forms_in_HSE06_in_dft,_which_is_positive_if_this_form_is_never_the_stable_one_eV": 1.75, "spin's_spread": {"r²SCAN": 0.039, "LAK": 0.033, "HSE06": 0.028}, "atom_with_the_most_spin_in_its_sphere": {"r²SCAN": "In 16", "LAK": "In 16", "HSE06": "In 16"}, "nuclei,_which_are_any_H_and_the_atoms_with_the_most_spin_or_contact_density": [{"nucleus": "¹H of atom 167", "neighbours_(and_how_many_O_each_metal_has)": "Ga at 1.60 Å (3 O), Zn at 1.87 Å (4 O), In at 2.44 Å (4 O); nearest O at 2.63 and 2.65 Å", "spin_in_s,_p_and_d": {"r²SCAN": "0.005 0.002 0.000", "LAK": "0.003 0.003 0.000", "HSE06": "0.005 0.002 0.000"}, "isotropic_coupling_MHz": {"r²SCAN": 22.1, "LAK": 14.0, "HSE06": 19.0}, "principal_values_MHz": {"r²SCAN": [16.1, 16.3, 33.9], "LAK": [7.2, 7.3, 27.4], "HSE06": [12.1, 12.4, 32.4]}}, {"nucleus": "¹¹⁵In of atom 16", "neighbours": "O at 2.10, 2.15, 2.26 and 2.49 Å; H at 2.44 Å; nearest metal Zn at 2.72 Å", "from_the_defect_Å": 2.27, "in_the_perfect_film": "O at 2.09, 2.10, 2.12, 2.13 and 2.16 Å; nearest metal Ga at 3.16 Å", "moved_from_there_Å": 2.71, "spin_in_s,_p_and_d": {"r²SCAN": "0.208 0.052 0.000", "LAK": "0.228 0.063 -0.005", "HSE06": "0.260 0.053 0.002"}, "isotropic_coupling_MHz": {"r²SCAN": 6878, "LAK": 7401, "HSE06": 7664}, "principal_values_MHz": {"r²SCAN": [6826, 6828, 6978], "LAK": [7336, 7338, 7529], "HSE06": [7604, 7608, 7780]}}, {"nucleus": "¹⁷O of atom 122", "neighbours_(and_how_many_O_each_metal_has)": "Ga at 1.86 Å (4 O), In at 2.10 Å (4 O), In at 2.12 Å (5 O)", "from_the_defect_Å": 2.66, "in_the_perfect_film": "Ga at 1.87 Å (4 O), In at 2.09 Å (5 O), In at 2.10 Å (5 O)", "moved_from_there_Å": 0.36, "spin_in_s,_p_and_d": {"r²SCAN": "0.009 0.056 0.000", "LAK": "0.008 0.060 0.000", "HSE06": "0.010 0.061 0.000"}, "isotropic_coupling_MHz": {"r²SCAN": -83, "LAK": -79, "HSE06": -88}, "principal_values_MHz": {"r²SCAN": [-71, -71, -105], "LAK": [-68, -68, -101], "HSE06": [-75, -76, -114]}}, {"nucleus": "¹⁷O of atom 115", "neighbours_(and_how_many_O_each_metal_has)": "Ga at 2.01 Å (5 O), In at 2.15 Å (7 O), In at 2.16 Å (5 O), In at 2.49 Å (4 O)", "from_the_defect_Å": 4.29, "in_the_perfect_film": "Ga at 1.92 Å (5 O), In at 2.10 Å (5 O), In at 2.14 Å (6 O)", "moved_from_there_Å": 0.26, "spin_in_s,_p_and_d": {"r²SCAN": "0.009 0.034 0.000", "LAK": "0.009 0.039 0.000", "HSE06": "0.009 0.037 0.000"}, "isotropic_coupling_MHz": {"r²SCAN": -80, "LAK": -81, "HSE06": -85}, "principal_values_MHz": {"r²SCAN": [-73, -73, -93], "LAK": [-73, -74, -95], "HSE06": [-77, -77, -101]}}, {"nucleus": "⁶⁹Ga of atom 47", "neighbours": "O at 1.84, 1.84 and 1.89 Å; H at 1.60 Å; nearest metal Ga at 3.07 Å", "from_the_defect_Å": 1.6, "in_the_perfect_film": "O at 1.81, 1.83, 1.86 and 1.90 Å; nearest metal Ga at 3.06 Å", "moved_from_there_Å": 0.16, "spin_in_s,_p_and_d": {"r²SCAN": "0.014 0.019 0.002", "LAK": "0.016 0.021 0.002", "HSE06": "0.015 0.020 0.002"}, "isotropic_coupling_MHz": {"r²SCAN": 273, "LAK": 302, "HSE06": 289}, "principal_values_MHz": {"r²SCAN": [260, 260, 298], "LAK": [289, 289, 330], "HSE06": [275, 275, 315]}}, {"nucleus": "¹¹⁵In of atom 3", "neighbours": "O at 2.01, 2.11, 2.16, 2.17 and 2.22 Å; nearest metal Ga at 2.93 Å", "from_the_defect_Å": 5.87, "in_the_perfect_film": "O at 2.01, 2.10, 2.11, 2.18 and 2.20 Å; nearest metal Ga at 2.97 Å", "moved_from_there_Å": 0.08, "spin_in_s,_p_and_d": {"r²SCAN": "0.007 0.002 0.001", "LAK": "0.006 0.002 0.001", "HSE06": "0.006 0.002 0.001"}, "isotropic_coupling_MHz": {"r²SCAN": 221, "LAK": 173, "HSE06": 181}, "principal_values_MHz": {"r²SCAN": [218, 218, 226], "LAK": [170, 170, 179], "HSE06": [178, 178, 186]}}, {"nucleus": "¹¹⁵In of atom 20", "neighbours": "O at 2.08, 2.09, 2.11, 2.12 and 2.30 Å; nearest metal Zn at 3.08 Å", "from_the_defect_Å": 4.62, "in_the_perfect_film": "O at 2.10, 2.10, 2.11, 2.16 and 2.27 Å; nearest metal Zn at 3.11 Å", "moved_from_there_Å": 0.23, "spin_in_s,_p_and_d": {"r²SCAN": "0.006 0.000 0.000", "LAK": "0.005 0.000 0.000", "HSE06": "0.006 0.001 0.000"}, "isotropic_coupling_MHz": {"r²SCAN": 203, "LAK": 144, "HSE06": 159}, "principal_values_MHz": {"r²SCAN": [202, 203, 205], "LAK": [143, 143, 145], "HSE06": [157, 158, 161]}}], "ESR_pattern's_standard_deviation_mT": {"whole": {"r²SCAN": 706.9, "LAK": 760.1, "HSE06": 787.2}, "without_the_nucleus_that_adds_most": {"r²SCAN": 41.0, "LAK": 32.2, "HSE06": 34.1}}, "run_times": ["r²SCAN single point with spin, and hyperfine couplings, in VASP (168 atoms): 2,014 s on 16 vCPUs (AMD EPYC).", "LAK single point with spin, and hyperfine couplings, in VASP (168 atoms): 2,043 s on 16 vCPUs (Intel Xeon).", "HSE06 single point with spin, and hyperfine couplings, in VASP (168 atoms): 2,607 s on 32 vCPUs (Intel Xeon)."]}